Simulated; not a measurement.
{"formula": "Na2BaFeV2O8", "space_group": "C2/m", "property": "orbital make-up of the electronic states", "method": {"name": "r²SCAN+U (U = 2.5 eV on Fe and 1 eV on V), with Löwdin's projections of the states", "program": "our DFT code", "known_error": "In our tests on eleven compounds of Cr to Ni, VASP's U, which acts on other orbitals than our DFT code's, gave the d states 1 to 9 points more of the valence edge, in one made the lowest empty state another band's, and moved the d states' centre up by up to 0.4 eV and the anion's p down by up to 0.6 in the five where those were compared, while another choice of orbitals often changes a share by 10 to 60% of itself."}, "notes": ["Our DFT code projects the states on free atoms' orbitals, made orthogonal by Löwdin's method, and our own script averages over energy, so counts and shares are approximate.", "A shell's centre is the mean energy of the middle 80% of its filled states, over all its element's atoms, and its marks are the means around their 10% and 90% points. Its count includes its share of the bonds, so a formally empty shell has one too.", "What a shell has below the lowest energy that is counted, as in the 2s bands of N, O and F, is left out, so its count can be short.", "Energies are from the valence-band top, and states are counted down to −12 eV, or −17 for Ba 5p. A shell may have gaps between its marks, so its centre is a mean and needn't be a level. Weight in a distant band can pull a mark far out, and the centre too.", "The U lowers the filled states of the shell that it acts on and raises the empty ones, so these figures depend on its size.", "The shares of the highest filled and the lowest empty state are means over any states that are degenerate with them. Those within 0.3 eV can differ, since a flatter band nearby can outweigh that state.", "The rest of the states lies in shells that aren't named, such as most elements' outer s, or in no orbital, as between the atoms. Most metals' empty p shells aren't projected on, so their neighbours' counts and shares take in part of that weight.", "The empty d shell of Ba is projected on for the shares, and not for the counts.", "The d shell of Ba is wide enough to take in part of the neighbours' states, so its weight in the filled states can be too high.", "These states are calculated without spin–orbit coupling, which would split Ba 5p.", "The remaining notes are on the crystal's structure and ground state.", "In our tests on oxides, the gap in r²SCAN with a U missed measured ones by 0.5 eV on average, and was about as often too wide as too narrow.", "r²SCAN+U can choose the wrong magnetic order, or give one to a crystal that really has none.", "With a U, an order of the d orbitals can distort a crystal far more than it really does."], "caution": "The crystal's structure or ground state is in some doubt; see the notes after the results.", "values": {"filled_shells": {"Ba 5p": {"electrons_per_atom": 5.9, "centre_eV": -12.35, "lower_mark_eV": -12.4, "upper_mark_eV": -11.5}, "Fe 3d": {"electrons_per_atom": 6.1, "centre_eV": -3.77, "lower_mark_eV": -6.5, "upper_mark_eV": -0.7}, "V 3d": {"electrons_per_atom": 3.0, "centre_eV": -5.13, "lower_mark_eV": -6.2, "upper_mark_eV": -3.8}, "O 2p": {"electrons_per_atom": 5.0, "centre_eV": -4.15, "lower_mark_eV": -5.9, "upper_mark_eV": -2.6}}, "shares_within_0.3_eV_of_the_valence_band_top_percent": {"Fe 3d": 84, "O 2p": 11, "V 3d": 4, "the rest": 1}, "shares_within_0.3_eV_of_the_conduction_band_bottom_percent": {"V 3d": 63, "O 2p": 20, "Fe 3d": 11, "Ba 5d": 1, "the rest": 6}, "shares_of_the_highest_filled_state_percent": {"Fe 3d": 83, "O 2p": 16, "the rest": 1}, "shares_of_the_lowest_empty_state_percent": {"V 3d": 64, "Fe 3d": 16, "O 2p": 16, "Ba 5d": 2, "the rest": 3}, "other_spins_edge_below_the_valence_band_top_eV": 1.7, "other_spins_edge_above_the_conduction_band_bottom_eV": 0.2, "top_and_bottom_have_opposite_spins": false}, "structure": {"cell": {"a": 9.767, "b": 5.564, "c": 7.066, "beta": 90.02}, "sites": [["Na", "4i", 0.3366, 0, 0.6624], ["Ba", "2a", 0, 0, 0], ["Fe", "2c", 0, 0, 0.5], ["V", "4i", 0.333, 0, 0.2273], ["O", "4i", 0.1692, 0, 0.3132], ["O", "4i", 0.335, 0, 0.9883], ["O", "8j", 0.085, 0.2517, 0.683]], "relaxed_in": "r²SCAN+U (U = 2.5 eV on Fe and 1 eV on V)", "starting_structure": "a measured one from the Crystallography Open Database"}, "ground_state": {"method": "r²SCAN+U", "program": "our DFT code", "energy_above_hull_meV_per_atom": 0, "magnetic_order": "ferromagnetic", "kind_of_order_is_decided_in_this_method": false}, "notes_on_the_results": {"notes": ["The highest energy at which Ba 5p holds most of the states is −12.20 eV, and the next band begins 5.35 eV above that.", "The remaining notes are on the crystal's structure and ground state.", "The crystal's structure is within 0.1 Å of space group P-3m1.", "The crystal's relaxation began in space group P-3m1 with 14 atoms in the primitive cell, and didn't keep that symmetry.", "The magnetic order is undecided, since the lowest states are too close to rank with confidence.", "The gap depends on the order: in r²SCAN+U and on the same k-points, another state, with opposed spins and no net moment, has a gap that is 0.07 eV wider.", "The electrons with a U may settle in several states, and this is the lowest that a search found in this cell."]}, "run_times": {"this_property": ["Our DFT code, r²SCAN+U single point with density of states, 2 runs (14 atoms, 100 k-points, 1,152-point k-mesh for the density of states, spin-polarised): 51 to 64 s each on 16 vCPUs (AMD EPYC).", "Of these, the runs added for the analysis of the shells (methods run: r²SCAN+U) used 17 vCPU-minutes.", "Of these, the runs added for the analysis of the band edges (methods run: r²SCAN+U) used 14 vCPU-minutes.", "A calculation may also rest on runs that weren't added for it."]}}